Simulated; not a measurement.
{"formula": "GdPdCd", "space_group": "P-62m", "property": "Bader charges", "method": {"name": "r²SCAN, with Bader's analysis of the density", "program": "our DFT code", "known_error": "In our tests on over 100 crystals, our DFT code's and VASP's mean charges of an element differed by 0.01 e in the median, and by about 0.3 e at most, in perchlorates, where our DFT code's match a calculation with all the electrons."}, "notes": ["Sites are numbered by element in the order of the structure's list, and are given only where an element's atoms differ by 0.05 e or more.", "A Bader charge is not an oxidation state: in a salt it's usually smaller, and in an alloy it also counts how the atoms share the space.", "Our own script averages the atoms' charges, and gives any maximum of the density on a bond between two like atoms of a non-metal or metalloid to those atoms.", "Electrons between the atoms, as in an electride, count as an atom's unless the density has a maximum there.", "The remaining notes are on the crystal's structure and ground state.", "r²SCAN can choose the wrong magnetic order in a metal."], "caution": "The crystal's structure or ground state is in some doubt; see the notes after the results.", "structure": {"cell": {"a": 7.605, "c": 3.949}, "sites": [["Gd", "3f", 0.4065, 0, 0], ["Pd", "1a", 0, 0, 0], ["Pd", "2d", "1/3", "2/3", 0.5], ["Cd", "3g", 0.7452, 0, 0.5]], "relaxed_in": "r²SCAN", "starting_structure": "a measured one from the Crystallography Open Database"}, "values": {"mean_charges_e": {"Gd": 1.53, "Pd": -1.27, "Cd": -0.26}, "charges_of_unlike_sites_e": {"Pd1": -0.98, "Pd2": -1.41}, "mean_basin_volumes_Å3": {"Gd": 18.7, "Pd": 24.8, "Cd": 22.5}}, "ground_state": {"method": "r²SCAN", "program": "our DFT code", "energy_above_hull_meV_per_atom": 0, "magnetic_order": "ferromagnetic", "kind_of_order_is_decided_in_this_method": false}, "notes_on_the_results": {"notes": ["The remaining notes are on the crystal's structure and ground state.", "The magnetic order is undecided, since the lowest states are too close to rank with confidence."]}, "run_times": {"this_property": ["Our DFT code, r²SCAN single point with Bader charges (9 atoms, 686 k-points, spin-polarised): 71 s on 16 vCPUs (AMD EPYC)."]}}